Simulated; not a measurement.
{"formula": "RbIO2Cl2", "space_group": "Cmcm", "property": "band gap", "method": {"name": "HSE06, without phonons or spin–orbit coupling, but for the values that name the coupling", "program": "dft", "known_error": "In our tests on crystals other than halides to which it gave 4 to 6 eV, HSE06 missed 14 measured band gaps by 0.4 eV on average, nearly always too narrow, and 28 edges of absorption by as much, either way."}, "notes": ["The change that spin–orbit coupling makes to the gap is from HSE06 made self-consistent with it."], "structure": {"cell": {"a": 10.143, "b": 8.163, "c": 7.829}, "sites": [["Rb", "4a", 0, 0, 0], ["I", "4c", 0, 0.4703, 0.25], ["Cl", "8g", 0.2505, 1.0056, 0.25], ["O", "8f", 0, 0.3325, 0.073]], "relaxed_in": "r²SCAN+rVV10", "starting_structure": "a calculated one from the Open Quantum Materials Database"}, "values": {"band_gap_eV": 4.51, "gap_type": "direct", "valence_top_at": "Γ", "conduction_bottom_at": "Γ", "least_direct_gap_eV": 4.51, "band_gap_with_spin_orbit_eV": 4.46, "least_direct_gap_with_spin_orbit_eV": 4.46}, "ground_state": {"method": "r²SCAN+rVV10", "program": "dft", "energy_above_hull_meV_per_atom": 70, "band_gap_eV": 3.75, "band_gap_with_spin_orbit_eV": 3.69, "magnetic_order": "none"}, "run_times": {"this_property": ["HSE06 single point with band energies, 2 runs (12 atoms, 3×3×3 k-mesh): 18 s (bands at 1 k-point) and 28 s (bands at 8 k-points) on 16 vCPUs (Intel Xeon).", "HSE06+SOC single point with band energies (12 atoms, 3×3×3 k-mesh, bands at 1 k-point): 91 s on 16 vCPUs (Intel Xeon).", "Together these used 37 vCPU-minutes."]}}